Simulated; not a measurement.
{"formula": "LiAlB2O5", "space_group": "C2/c", "property": "elastic stiffness", "method": {"name": "r²SCAN, from the stresses under strains of about 1% with the atoms relaxed, at 0 K", "program": "dft", "known_error": "In our tests of r²SCAN on semiconductors and insulators without moments, the bulk modulus was typically 6% from the measured one (167 crystals), and the shear modulus 4%, mostly too high (57)."}, "notes": ["The constants are the independent ones, in Voigt's notation, with x along a and y in the plane of a and b.", "The first three moduli are a polycrystal's, as Hill's means of Reuss's and Voigt's bounds, and they give the sound speeds and the Debye temperature. The hydrostatic bulk modulus is a single crystal's, in the limit of zero pressure. The minimum conductivity is Cahill's estimate of what vibrations alone would carry in the same solid fully disordered, at high temperature, and isn't the crystal's.", "An elastically stable crystal can still have unstable vibrations.", "The remaining notes are on the crystal's structure and ground state.", "The gap in r²SCAN is typically 20 to 30% too narrow, by our tests."], "caution": "Some of these results are doubtful; see the notes after them.", "values": {"bulk_modulus_GPa": 60.9, "shear_modulus_GPa": 25.5, "young_modulus_GPa": 67.2, "poisson_ratio": 0.32, "elastically_stable": true, "elastic_constants_GPa": {"C11": 71.4, "C12": 60.6, "C13": 36.4, "C22": 85.6, "C23": 28.1, "C33": 154, "C44": 24.6, "C55": 19.1, "C66": 50.0, "C15": 4.2, "C25": 5.2, "C35": 3.2, "C46": 2.3}, "density_g_per_cm3": 2.23, "hydrostatic_bulk_modulus_GPa": 59.4, "bulk_modulus_bounds_GPa": [59.4, 62.3], "shear_modulus_bounds_GPa": [19.9, 31.1], "universal_anisotropy_index": 2.9, "bulk_over_shear_modulus": 2.39, "young_moduli_along_x_y_z_GPa": [26.6, 34.0, 135], "linear_compressibilities_along_x_y_z_per_TPa": [8.14, 4.91, 3.76], "longitudinal_sound_speed_km_per_s": 6.52, "transverse_sound_speed_km_per_s": 3.38, "mean_sound_speed_km_per_s": 3.78, "debye_temperature_K": 503, "minimum_lattice_thermal_conductivity_W_per_m_K": 1.5}, "measured": ["Measured: density 2.229 g/cm³ (X-ray density, powder XRD)."], "structure": {"cell": {"a": 9.903, "b": 10.067, "c": 9.334, "beta": 120.03}, "sites": [["Li", "4e", 0, 0.1201, 0.25], ["Li", "4e", 0, 0.6634, 0.25], ["Al", "8f", 0.1956, 0.3472, 0.1515], ["B", "8f", 0.0671, 0.1695, 0.5274], ["B", "8f", 0.2316, 0.4923, 0.9056], ["O", "8f", 0.0576, 0.2219, 0.1085], ["O", "8f", 0.1194, 0.2051, 0.686], ["O", "8f", 0.1409, 0.0707, 0.4827], ["O", "8f", 0.1569, 0.4832, 0.242], ["O", "8f", 0.1863, 0.3905, 0.9669]], "relaxed_in": "r²SCAN", "starting_structure": "a calculated one from the Materials Project"}, "ground_state": {"method": "r²SCAN", "program": "dft", "energy_above_hull_meV_per_atom": 18, "magnetic_order": "none"}, "notes_on_the_results": {"notes": ["The crystal is so anisotropic that its polycrystal's shear modulus, and what follows from that, is only a rough guide."]}, "run_times": {"this_property": ["r²SCAN relaxation in a fixed cell for the elastic constants, 9 runs (36 atoms, 45 k-points): from 15 s (4 steps) to 31 s (6 steps) on 16 vCPUs (AMD EPYC), summing to 3.5 min."]}}